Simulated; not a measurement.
{"formula": "IrP3", "space_group": "Im-3", "property": "core-level binding energy in X-ray photoemission", "of": {"line": "P 2p3/2"}, "method": {"name": "HSE06 without the valence electrons' spin–orbit coupling, with a core electron taken out of one atom in a supercell of 64 atoms, and the valence electrons relaxed (ΔSCF)", "program": "dft", "known_error": "In our tests without moments, this calculation in HSE06 missed 25 measured lines of B to Ti by 0.45 eV on average, mostly on the low side."}, "notes": ["The hole leaves the supercell charged. The DFT code adds 0.16 eV for its periodic images, with the electrons' permittivity of 12.8 that it gives in r²SCAN.", "Counted from the valence band's top, an energy tells as much of that top as of the atom's charge, and a spectrum that is counted from the Fermi level would lie higher.", "The energies are the calculation's own, with no measured line to set their scale. In the supercell, the DFT code's search for a lower state of the electrons was off. Satellites, vibrations and surfaces are left out."], "caution": "The crystal's structure or ground state is in some doubt; see the notes after the results.", "structure": {"cell": {"a": 8.043}, "sites": [["Ir", "8c", 0.25, 0.25, 0.25], ["P", "24g", 0, 0.1392, 0.3542]], "relaxed_in": "r²SCAN", "starting_structure": "a calculated one from the Materials Project"}, "values": {"binding_energy_from_the_valence_band_top_eV": 130.22, "counted_from": "the valence band's top"}, "ground_state": {"method": "r²SCAN", "program": "dft", "energy_above_hull_meV_per_atom": 0, "magnetic_order": "none"}, "notes_on_the_results": {"notes": ["The same calculation in plain r²SCAN gives 132.18 eV. Part of that difference is the core's own, and alike in all of the element's crystals.", "The remaining notes are on the crystal's structure and ground state.", "In r²SCAN, a gap as narrow as this crystal's is often half the real one, or less."]}, "run_times": {"this_property": ["HSE06 single point (16 atoms, 32 k-points): 10 s on 16 vCPUs (AMD EPYC).", "r²SCAN DFPT permittivity and Born charges with their ground state (16 atoms, 5×5×5 k-mesh, 7×7×7 k-mesh for the density and further k-points of its own for the field's response): 41 s on 16 vCPUs (AMD EPYC).", "pydefect, image-charge correction: 1 s on 4 vCPUs (Intel Xeon).", "HSE06 ΔSCF core-level binding energy from a ground state and a spin-polarised core-hole run (64 atoms, 2×2×2 k-mesh): 18 min on 32 vCPUs (AMD EPYC).", "r²SCAN single point (16 atoms, 32 k-points): 6 s on 4 vCPUs (Intel Xeon).", "r²SCAN ΔSCF core-level binding energy from a ground state and a spin-polarised core-hole run (64 atoms, 2×2×2 k-mesh): 87 s on 16 vCPUs (AMD EPYC).", "Together these used 10 vCPU-hours."]}}